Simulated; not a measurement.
{"formula": "Sc2ZnIn2", "space_group": "Amm2", "property": "orbital make-up of the electronic states", "method": {"name": "r²SCAN, with Löwdin's projections of the states", "program": "our DFT code", "known_error": "In our tests on 61 crystals, our DFT code and VASP agreed within 0.05 eV on a centre and 1 point on a share nine times in ten, but another choice of orbitals often changes a share by 10 to 60% of itself, and typically moves a centre by 0.1 eV, or by 0.3 for an early metal's d and 0.7 for a metal's p."}, "notes": ["Our DFT code projects the states on free atoms' orbitals, made orthogonal by Löwdin's method, and our own script averages over energy, so counts and shares are approximate.", "A shell's centre is the mean energy of the middle 80% of its filled states, over all its element's atoms, and its marks are the means around their 10% and 90% points. Its count includes its share of the bonds, so a formally empty shell has one too.", "In our tests against measurement (in arXiv:1505.05245 and arXiv:2007.11150), r²SCAN put the d states of Zn and Cd 1.6 to 3.2 eV too high.", "Energies are from the Fermi level, and states are counted down to −17 eV. A shell may have gaps between its marks, so its centre is a mean and needn't be a level. Weight in a distant band can pull a mark far out, and the centre too.", "Densities of states are of both spins, and are converged to about 5%, except beside narrow peaks and in dips. Those at the Fermi level are averaged over about 0.1 eV, so beside a steep edge they take in its tail.", "The rest of the states lies in shells that aren't named, such as most elements' outer s, or in no orbital, as between the atoms. Most metals' empty p shells aren't projected on, so their neighbours' counts and shares take in part of that weight.", "The d shell of Sc is wide enough to take in part of the neighbours' states, so its weight in the filled states and at the Fermi level can be too high.", "These states are calculated without spin–orbit coupling, which would split In 5p."], "caution": "The crystal's structure or ground state is in some doubt; see the notes after the results.", "structure": {"cell": {"a": 3.225, "b": 4.455, "c": 14.5}, "sites": [["Sc", "2a", 0, 0, 0], ["Sc", "2a", 0, 0, 0.2261], ["Zn", "2b", 0.5, 0, 0.417], ["In", "2b", 0.5, 0, 0.6088], ["In", "2b", 0.5, 0, 0.8179]], "relaxed_in": "r²SCAN", "starting_structure": "a calculated one from the Alexandria database"}, "values": {"filled_shells": {"Sc 3d": {"electrons_per_atom": 1.9, "centre_eV": -1.42, "lower_mark_eV": -4.9, "upper_mark_eV": -0.2}, "Zn 3d": {"electrons_per_atom": 9.9, "centre_eV": -7.44, "lower_mark_eV": -7.6, "upper_mark_eV": -7.2}, "In 5s": {"electrons_per_atom": 1.2, "centre_eV": -6.0, "lower_mark_eV": -8.4, "upper_mark_eV": -2.4}, "In 5p": {"electrons_per_atom": 2.7, "centre_eV": -2.68, "lower_mark_eV": -6.4, "upper_mark_eV": -0.7}}, "states_at_the_fermi_level_per_eV_per_atom": 0.51, "mean_states_per_eV_per_atom_in_ranges_from_the_fermi_level": {"−1.5 to 0 eV": 0.61, "−0.3 to 0 eV": 0.65, "0 to 0.3 eV": 0.45, "0 to 1.5 eV": 0.59}, "shares_at_the_fermi_level_percent": {"Sc 3d": 67, "In 5p": 18, "In 5s": 1, "the rest": 12}, "states_at_the_fermi_level_per_eV_per_atom_of_its_element": {"Sc 3d": 0.87, "Zn 3d": 0.011, "In 5s": 0.019, "In 5p": 0.23}}, "ground_state": {"method": "r²SCAN", "program": "our DFT code", "energy_above_hull_meV_per_atom": 46, "magnetic_order": "ferromagnetic", "kind_of_order_is_decided_in_this_method": false}, "notes_on_the_results": {"notes": ["Within 1.5 eV of the Fermi level the density of states, per eV and atom and averaged over about 0.1 eV, is highest (0.85) at the upper end of that range. Within 1.5 eV of the Fermi level it is lowest (0.41) at +0.30 eV.", "The remaining notes are on the crystal's structure and ground state.", "The magnetic order is undecided, since the lowest states are too close to rank with confidence. DFT often gives a metal weak moments that the real one lacks, so this one's may not be real."]}, "run_times": {"this_property": ["Our DFT code, r²SCAN single point with density of states (5 atoms, 704 k-points, 5,120-point k-mesh for the density of states, spin-polarised): 84 s on 16 vCPUs (AMD EPYC)."]}}